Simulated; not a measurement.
{"formula": "Zr2VPtN", "space_group": "P4/mmm", "property": "orbital make-up of the electronic states", "method": {"name": "r²SCAN, with Löwdin's projections of the states", "program": "our DFT code", "known_error": "In our tests on 61 crystals, our DFT code and VASP agreed within 0.05 eV on a centre and 1 point on a share nine times in ten, but another choice of orbitals often changes a share by 10 to 60% of itself, and typically moves a centre by 0.1 eV, or by 0.3 for an early metal's d and 0.7 for a metal's p."}, "notes": ["Our DFT code projects the states on free atoms' orbitals, made orthogonal by Löwdin's method, and our own script averages over energy, so counts and shares are approximate.", "A shell's centre is the mean energy of the middle 80% of its filled states, over all its element's atoms, and its marks are the means around their 10% and 90% points. Its count includes its share of the bonds, so a formally empty shell has one too.", "What a shell has below the lowest energy that is counted, as in the 2s bands of N, O and F, is left out, so its count can be short.", "Energies are from the Fermi level, and states are counted down to −12 eV. A shell may have gaps between its marks, so its centre is a mean and needn't be a level. Weight in a distant band can pull a mark far out, and the centre too.", "Densities of states are of both spins, and are converged to about 5%, except beside narrow peaks and in dips. Those at the Fermi level are averaged over about 0.1 eV, so beside a steep edge they take in its tail.", "The rest of the states lies in shells that aren't named, such as most elements' outer s, or in no orbital, as between the atoms. Most metals' empty p shells aren't projected on, so their neighbours' counts and shares take in part of that weight.", "These states are calculated without spin–orbit coupling, which would split Pt 5d.", "The remaining notes are on the crystal's structure and ground state.", "r²SCAN can give a metal moments that are too large, or that the real one lacks, and can choose the wrong order."], "caution": "The crystal's structure or ground state is in some doubt; see the notes after the results.", "structure": {"cell": {"a": 4.445, "c": 3.95}, "sites": [["Zr", "2e", 0, 0.5, 0.5], ["V", "1a", 0, 0, 0], ["Pt", "1c", 0.5, 0.5, 0], ["N", "1b", 0, 0, 0.5]], "relaxed_in": "r²SCAN", "starting_structure": "a calculated one from the Alexandria database"}, "values": {"filled_shells": {"Zr 4d": {"electrons_per_atom": 2.8, "centre_eV": -2.74, "lower_mark_eV": -5.7, "upper_mark_eV": -0.6}, "V 3d": {"electrons_per_atom": 3.7, "centre_eV": -1.74, "lower_mark_eV": -5.2, "upper_mark_eV": -0.5}, "Pt 5d": {"electrons_per_atom": 8.9, "centre_eV": -3.64, "lower_mark_eV": -4.4, "upper_mark_eV": -2.4}, "N 2p": {"electrons_per_atom": 4.1, "centre_eV": -5.29, "lower_mark_eV": -6.6, "upper_mark_eV": -3.4}}, "states_at_the_fermi_level_per_eV_per_atom": 0.16, "mean_states_per_eV_per_atom_in_ranges_from_the_fermi_level": {"−1.5 to 0 eV": 0.82, "−0.3 to 0 eV": 0.28, "0 to 0.3 eV": 0.26, "0 to 1.5 eV": 0.63}, "shares_at_the_fermi_level_percent": {"Zr 4d": 53, "V 3d": 15, "Pt 5d": 10, "N 2p": 2, "the rest": 21}, "states_at_the_fermi_level_per_eV_per_atom_of_its_element": {"Zr 4d": 0.21, "V 3d": 0.12, "Pt 5d": 0.076, "N 2p": 0.019}}, "ground_state": {"method": "r²SCAN", "program": "our DFT code", "energy_above_hull_meV_per_atom": 40, "magnetic_order": "antiferromagnetic"}, "notes_on_the_results": {"notes": ["Within 1.5 eV of the Fermi level the density of states, per eV and atom and averaged over about 0.1 eV, is highest (1.24) at −1.20 eV. It stays above half of that from −1.53 to −0.38 eV, which reaches beyond those 1.5 eV. Within 1.5 eV of the Fermi level it is lowest (0.10) at +0.05 eV.", "The remaining notes are on the crystal's structure and ground state.", "The ground state's bands, in r²SCAN, touch or overlap only slightly, and that functional can close a real gap."]}, "run_times": {"this_property": ["Our DFT code, r²SCAN single point with density of states (10 atoms, 320 k-points, 2,025-point k-mesh for the density of states, spin-polarised): 25 s on 16 vCPUs (Intel Xeon)."]}}